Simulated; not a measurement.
{"formula": "VBeH", "space_group": "Cmcm", "property": "relaxed structure and formation energy", "method": {"name": "r²SCAN", "program": "dft", "known_error": "On compounds other than oxides and halides in our tests, it missed measured formation enthalpies by 0.06 eV per atom and volumes by 1.6% on average. Its competing phases and elements may have used any of our builds. Put on one zero, their energies agreed within 0.13 meV per atom in nine of ten, but about one magnetic run in fifty ended in another state."}, "notes": ["A learned potential took the relaxation's first steps, and DFT finished it. No distortion of lower symmetry was looked for, except any that an order of spins or orbitals brings, so the crystal may be unstable against one.", "The hull is built from a list of measured and predicted phases of these elements, in the same method. Most of those were relaxed by a learned potential and then loosely by DFT, which in a few left the potential's cell as it was.", "In our tests the cohesive energies of 22 transition metals missed by 0.4 eV per atom on average, and a compound carries its elements' errors in proportion.", "The states at the Fermi level are averaged over about 0.1 eV.", "The formation energy leaves out zero-point energy, which matters with so much hydrogen.", "The formation energy is relative to bcc V, hcp Be and H₂ molecules.", "Our list of phases has no other structure of this formula, so none was compared."], "values": {"formation_energy_eV_per_atom": -0.247, "energy_above_hull_meV_per_atom": 17, "cohesive_energy_eV_per_atom": 3.85, "band_gap_eV": 0.0, "states_at_fermi_level_per_eV_per_atom": 0.11, "unenhanced_sommerfeld_coefficient_mJ_per_K2_per_mol_of_atoms": 0.26, "density_g_per_cm3": 4.45, "volume_Å3_per_atom": 7.59, "magnetic_order": "none", "dimensions_of_bonding": 3, "is_polar": false, "nearest_neighbours_Å": {"V–H": 1.83, "Be–Be": 2.02}, "neighbours": {"V": "4 H (2 at 1.83 and 2 at 1.84 Å), 7 Be (4 at 2.40, 2 at 2.46 and 1 at 2.49 Å) and 4 V at 2.87 Å", "Be": "2 Be at 2.02 Å (110° apart) and 7 V (4 at 2.40, 2 at 2.46 and 1 at 2.49 Å)", "H": "4 V (2 at 1.83 and 2 at 1.84 Å) [HV₄ tetrahedron, angles 103 to 130°]"}, "lowest_mixture_of_other_formulas": [{"formula": "VBe2", "space_group": "P6_3/mmc", "share_of_atoms": 0.5, "formation_energy_eV_per_atom": -0.246, "structure_is_from": "the Materials Project"}, {"formula": "VH2", "space_group": "I4/mmm", "share_of_atoms": 0.5, "formation_energy_eV_per_atom": -0.282, "structure_is_from": "the Materials Project"}], "energy_above_that_mixture_meV_per_atom": 17}, "structure": {"cell": {"a": 3.127, "b": 8.788, "c": 3.314}, "sites": [["V", "4c", 0, 0.1509, 0.25], ["Be", "4c", 0, 0.4344, 0.25], ["H", "4c", 0, 0.7619, 0.25]], "relaxed_in": "r²SCAN", "before_relaxation": {"source": "a calculated one from the Alexandria database", "space_group": "Cmcm", "cell": {"a": 3.144, "b": 8.795, "c": 3.317}, "sites": [["V", "4c", 0, 0.1494, 0.25], ["Be", "4c", 0, 0.4341, 0.25], ["H", "4c", 0, 0.7608, 0.25]]}}, "notes_on_the_results": {"notes": ["Through its 4 H, V shares edges with 4 V, and corners with 4 V (V–H–V 116 to 130°). That count leaves out Be.", "The relaxed crystal is itself among the listed phases, one from Alexandria.", "No lower state came from starting with parallel spins.", "It has no gap, as the valence and conduction bands overlap, by at least 0.61 eV."]}, "run_times": {"relaxation_and_ground_state": ["The learned potential PET-OMat, first guess at the structure, which DFT may not use (6 atoms): 14 s on 4 vCPUs (AMD EPYC).", "r²SCAN single point, 5 runs (6 atoms): from 6 s (200 k-points, spin-polarised) to 10 s (1,920 k-points) on 4 vCPUs (Intel Xeon), summing to 37 s.", "r²SCAN relaxation (6 atoms, 864 k-points, 9 steps): 14 s on 4 vCPUs (Intel Xeon).", "r²SCAN single point with band energies, 3 runs (6 atoms, 972 k-points): from 6 s (bands at 15 k-points) to 14 s (bands at 704 k-points) on 4 vCPUs (Intel Xeon), summing to 28 s.", "r²SCAN single point with band energies (6 atoms, 972 k-points, bands at 2,415 k-points): 10 s on 16 vCPUs (Intel Xeon).", "Together these used 8.9 vCPU-minutes."]}}